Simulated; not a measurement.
{"formula": "Sr2Pt2Ag", "space_group": "Immm", "property": "Bader charges", "method": {"name": "r²SCAN, with Bader's analysis of the density", "program": "our DFT code", "known_error": "In our tests on over 100 crystals, our DFT code's and VASP's mean charges of an element differed by 0.01 e in the median, and by about 0.3 e at most, in perchlorates, where our DFT code's match a calculation with all the electrons."}, "notes": ["A Bader charge is not an oxidation state: in a salt it's usually smaller, and in an alloy it also counts how the atoms share the space.", "Our own script averages the atoms' charges, and gives any maximum of the density on a bond between two like atoms of a non-metal or metalloid to those atoms.", "Electrons between the atoms, as in an electride, count as an atom's unless the density has a maximum there.", "The values leave out spin–orbit coupling."], "values": {"mean_charges_e": {"Sr": 1.36, "Pt": -1.18, "Ag": -0.35}, "mean_basin_volumes_Å3": {"Sr": 19.0, "Pt": 28.7, "Ag": 24.7}}, "structure": {"cell": {"a": 4.625, "b": 5.772, "c": 8.994}, "sites": [["Sr", "4i", 0, 0, 0.3012], ["Pt", "4g", 0, 0.2669, 0], ["Ag", "2b", 0, 0.5, 0.5]], "relaxed_in": "r²SCAN", "starting_structure": "a calculated one from the Alexandria database"}, "ground_state": {"method": "r²SCAN", "program": "our DFT code", "energy_above_hull_meV_per_atom": 0, "magnetic_order": "none"}, "run_times": {"this_property": ["Our DFT code, r²SCAN single point with Bader charges (5 atoms, 784 k-points): 17 s on 4 vCPUs (AMD EPYC)."]}}